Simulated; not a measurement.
{"formula": "V3Ru4Ge", "space_group": "Pmmm", "property": "optical response and colour of a metal", "method": {"name": "r²SCAN", "program": "dft", "known_error": "In our tests on 21 metals, its reflectance near 633 nm missed the measured one by 4 percentage points in the median, but by 19 to 28 in copper, TiN and AuAl₂, and in an earlier test by 38 in VN."}, "notes": ["The spectrum is that of independent particles, without local fields or spin–orbit coupling. The free electrons' damping isn't calculated, but taken as 0.1 eV. The transitions between bands are smeared by 0.1 eV, and their lifetimes, which would smooth peaks and dips, are left out.", "A reflectance is a flat surface's at normal incidence, and the colour is that of its mirror reflection in daylight. They and ε are means over polarisations. The film is free-standing and has that mean ε, and the sunlight is AM1.5G. The sphere is far smaller than the wavelength, and a value for a range is a mean over photon energy.", "These are the figures of the magnetic order that is given, and can change much with that order. The plasma energy and colour can be far off if the moments are false.", "The lowest plasmon is taken as the first energy at which ε₁ rises through zero with an ε₂ under 2, or under 5 if that zero is sharp. The strongest peak of energy loss can lie far higher. Over 8 eV ε₁ often grazes zero, so the plasmon can be many eV wide, and another zero could have counted. Its energy hasn't been tested against measurement.", "The remaining notes are on the crystal's structure and ground state.", "r²SCAN can give a metal moments that are too large, or that the real one lacks, and can choose the wrong order."], "values": {"unscreened_plasma_energy_of_free_electrons_eV": 3.87, "least_unscreened_plasma_energy_over_polarisations_eV": 2.36, "polarisation_of_plasmon_and_onset": "along b", "lowest_plasmon_eV": 17.77, "interband_onset_eV": null, "reflectance_percent": {"450 nm": 61, "550 nm": 59, "633 nm": 59, "650 nm": 59}, "permittivity_at_633_nm": {"ε1": 12, "ε2": 35}, "interband_ε2": {"0.5 eV": 60, "0.75 eV": 36, "1 eV": 33, "1.25 eV": 30, "1.5 eV": 34, "2 eV": 35, "3 eV": 30, "5 eV": 12}, "colour_CIELAB": {"L*": 81, "a*": 1, "b*": -1, "C*": 1}, "sunlight_absorbed_by_an_opaque_piece_percent": 40, "daylight_through_a_10_nm_film_percent": 12, "width_of_hyperbolic_range_eV": 0.0, "absorption_of_a_small_sphere_in_water_um2_per_um3": {"400 to 700 nm": 7.4, "700 to 1350 nm": 3.2}, "mean_interband_ε2_from_800_to_2500_nm": 36}, "structure": {"cell": {"a": 3.004, "b": 4.213, "c": 8.475}, "sites": [["V", "1a", 0, 0, 0], ["V", "2r", 0, 0.5, 0.2454], ["Ru", "1f", 0.5, 0.5, 0], ["Ru", "1h", 0.5, 0.5, 0.5], ["Ru", "2s", 0.5, 0, 0.2534], ["Ge", "1c", 0, 0, 0.5]], "relaxed_in": "r²SCAN", "starting_structure": "a calculated one from the Alexandria database"}, "ground_state": {"method": "r²SCAN", "program": "dft", "energy_above_hull_meV_per_atom": 39, "magnetic_order": "ferromagnetic"}, "notes_on_the_results": {"notes": ["The free electrons' plasma energy is 3.87 eV (4.4 along a, 4.5 along b and 2.4 along c). The plasmon is given for light polarised along b, where the crystal conducts best. That polarisation's ε₁ first rises through zero at 0.97 eV, but with an ε₂ of 25 that is too damped to count as a plasmon. The lowest zero that is sharp, or has little loss, is the plasmon at 17.77 eV.", "Up to 8 eV, the mean ε₂ of the transitions between bands has a local peak of 36 at 1.8 eV. For light polarised along b, the ε₂ of the transitions between bands is already over 1 at 0.3 eV, the lowest energy that is looked at, so no onset is given. A clear window, in which it stays under 1 just above the plasmon, is looked for only where the plasmon lies under 5 eV.", "At 633 nm, depending on the polarisation, it reflects 56% along a, 60% along b and 60% along c, a contrast of 4 points.", "The absorption of a small sphere of it in water has no strong, clear peak between 0.5 and 5 eV, but rises to 39 μm² per μm³ by 5 eV. The sphere's plasmon needs ε₁ near −3.5 and a small ε₂.", "From 0.3 eV, the lowest energy that is looked at, to 0.96 eV, ε₁ is negative for one polarisation and positive for another, and that is the widest of several such stretches. But to count as hyperbolic it has to be larger in size than ε₂ in both, and no such range is 0.05 eV wide. Within that stretch it comes nearest at 0.78 eV, where ε is −1.2 + 47i along a, −15 + 32i along b and 18 + 38i along c.", "The remaining notes are on the crystal's structure and ground state.", "Another structure of this formula, one built by analogy with a form of V₃Ru₄Si, in space group R-3m, lies 37 meV per atom below the crystal."]}, "run_times": {"this_property": ["r²SCAN single point with independent-particle optics (8 atoms, 768 k-points, 136 bands, k·p interpolation between the k-points, spin-polarised): 2.2 min on 16 vCPUs (AMD EPYC)."]}}